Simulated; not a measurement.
{"formula": "Ba3Te2F2", "space_group": "C2/m", "property": "band gap under pressure", "method": {"name": "r²SCAN+rVV10, from cells of slightly less and more volume with the shape and atoms relaxed, at 0 K", "program": "dft", "known_error": "In our tests of r²SCAN on nine mostly stiff crystals without moments, the gap's dE/d ln V was on average 1.0 eV from the measured one and its dE/dP 7 meV per GPa, though a soft crystal's error per GPa can be many times that."}, "notes": ["The slopes leave out spin–orbit coupling, which can change them.", "The remaining notes are on the crystal's structure and ground state.", "The gap in r²SCAN+rVV10 is typically 20 to 30% too narrow, by our tests.", "With spin–orbit coupling a gap in r²SCAN+rVV10 is usually too narrow, so it needn't be nearer the real one than the gap without."], "caution": "Some of these results are doubtful; see the notes after them.", "values": {"gap_slope_with_pressure_meV_per_GPa": -51.8, "gap_slope_with_log_volume_eV": 1.98, "least_direct_gap_slope_with_log_volume_eV": 0.92, "hydrostatic_bulk_modulus_GPa": 38.1}, "structure": {"cell": {"a": 13.564, "b": 4.586, "c": 8.352, "beta": 123.04}, "sites": [["Ba", "2a", 0, 0, 0], ["Ba", "4i", 0.1822, 0, 0.7314], ["Te", "4i", 0.4325, 0, 0.6601], ["F", "4i", 0.2138, 0, 0.0803]], "relaxed_in": "r²SCAN+rVV10", "starting_structure": "a calculated one from the Alexandria database"}, "ground_state": {"method": "r²SCAN+rVV10", "program": "dft", "energy_above_hull_meV_per_atom": 82, "band_gap_eV": 2.2, "band_gap_with_spin_orbit_eV": 2.05, "magnetic_order": "none"}, "notes_on_the_results": {"notes": ["With 2% less and more volume (steps of 0.02 in ln V), and the shape and atoms relaxed, the pressure changes by +0.80 and −0.73 GPa, which is a bulk modulus of 38.1 GPa. Each 1% of volume changes a by 0.48%, b by 0.28% and c by 0.25%, and the angles too.", "The r²SCAN+rVV10 gap changes by −41 meV when squeezed and by +38 meV when stretched, so dE/d ln V is 1.98 eV and dE/dP is −51.8 meV per GPa.", "The least direct gap changes by −20 meV when squeezed and by +17 meV when stretched, so its dE/d ln V is 0.92 eV and its dE/dP is −24.1 meV per GPa.", "A slope of under 1 eV in the volume is within the method's error, so even its sign is unsure."]}, "run_times": {"this_property": ["r²SCAN+rVV10 relaxation in a fixed cell, 9 runs (7 atoms, 192 k-points): from 5 s (1 step) to 17 s (4 steps) on 16 vCPUs (Intel Xeon), summing to 1.9 min.", "r²SCAN+rVV10 single point with band energies, 3 runs (7 atoms, 45 k-points, bands at 61 k-points): 19 s each on 4 vCPUs (Intel Xeon), summing to 57 s.", "Together these used 33 vCPU-minutes."]}}